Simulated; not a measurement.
{"formula": "La2RhAg", "space_group": "R-3m", "property": "orbital make-up of the electronic states", "method": {"name": "r²SCAN, with Löwdin's projections of the states", "program": "our DFT code", "known_error": "In our tests on 61 crystals, our DFT code and VASP agreed within 0.05 eV on a centre and 1 point on a share nine times in ten, but another choice of orbitals often changes a share by 10 to 60% of itself, and typically moves a centre by 0.1 eV, or by 0.3 for an early metal's d and 0.7 for a metal's p."}, "notes": ["Our DFT code projects the states on free atoms' orbitals, made orthogonal by Löwdin's method, and our own script averages over energy, so counts and shares are approximate.", "A shell's centre is the mean energy of the middle 80% of its filled states, over all its element's atoms, and its marks are the means around their 10% and 90% points. Its count includes its share of the bonds, so a formally empty shell has one too.", "Energies are from the Fermi level, and states are counted down to −12 eV, or −17 for La 5d. A shell may have gaps between its marks, so its centre is a mean and needn't be a level. Weight in a distant band can pull a mark far out, and the centre too.", "Densities of states are of both spins, and are converged to about 5%, except beside narrow peaks and in dips. Those at the Fermi level are averaged over about 0.1 eV, so beside a steep edge they take in its tail.", "The rest of the states lies in shells that aren't named, such as most elements' outer s, or in no orbital, as between the atoms. Most metals' empty p shells aren't projected on, so their neighbours' counts and shares take in part of that weight.", "The d shell of La is wide enough to take in part of the neighbours' states, so its weight in the filled states and at the Fermi level can be too high.", "The f shell of La is empty in the free atom, so its count is mixed in from other states, and its weight in the filled states and at the Fermi level depends much on the projection."], "values": {"filled_shells": {"La 5d": {"electrons_per_atom": 2.1, "centre_eV": -2.0, "lower_mark_eV": -3.8, "upper_mark_eV": -0.3}, "La 4f": {"electrons_per_atom": 0.2, "centre_eV": -2.06, "lower_mark_eV": -3.5, "upper_mark_eV": -0.3}, "Rh 4d": {"electrons_per_atom": 8.3, "centre_eV": -2.6, "lower_mark_eV": -3.2, "upper_mark_eV": -2.1}, "Ag 4d": {"electrons_per_atom": 9.8, "centre_eV": -5.16, "lower_mark_eV": -5.3, "upper_mark_eV": -4.9}}, "states_at_the_fermi_level_per_eV_per_atom": 0.38, "mean_states_per_eV_per_atom_in_ranges_from_the_fermi_level": {"−1.5 to 0 eV": 0.39, "−0.3 to 0 eV": 0.51, "0 to 0.3 eV": 0.56, "0 to 1.5 eV": 1.08}, "shares_at_the_fermi_level_percent": {"La 5d": 60, "La 4f": 6, "Rh 4d": 4, "Ag 4d": 1, "the rest": 29}, "states_at_the_fermi_level_per_eV_per_atom_of_its_element": {"La 5d": 0.46, "La 4f": 0.045, "Rh 4d": 0.066, "Ag 4d": 0.016}}, "structure": {"cell": {"a": 4.198, "c": 22.475}, "sites": [["La", "6c", 0, 0, 0.2634], ["Rh", "3a", 0, 0, 0], ["Ag", "3b", 0, 0, 0.5]], "relaxed_in": "r²SCAN", "starting_structure": "a calculated one from the Alexandria database"}, "ground_state": {"method": "r²SCAN", "program": "our DFT code", "energy_above_hull_meV_per_atom": 63, "magnetic_order": "none"}, "notes_on_the_results": {"notes": ["Within 1.5 eV of the Fermi level the density of states, per eV and atom and averaged over about 0.1 eV, is highest (1.83) at the upper end of that range. Within 1.5 eV of the Fermi level it is lowest (0.080) at −1.15 eV.", "The remaining notes are on the crystal's structure and ground state.", "The crystal lies 63 meV per atom above another structure of this formula, one built by analogy with a form of La₂CoAg, in space group P2_1/m."]}, "run_times": {"this_property": ["Our DFT code, r²SCAN single point with density of states (4 atoms, 10×10×10 k-mesh, 18×18×18 k-mesh for the density of states): 20 s on 16 vCPUs (Intel Xeon)."]}}